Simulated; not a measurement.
{"formula": "Y6WO12", "space_group": "R-3", "property": "Bader charges", "method": {"name": "r²SCAN, with Bader's analysis of the density", "program": "our DFT code", "known_error": "In our tests on over 100 crystals, our DFT code's and VASP's mean charges of an element differed by 0.01 e in the median, and by about 0.3 e at most, in perchlorates, where our DFT code's match a calculation with all the electrons."}, "notes": ["Sites are numbered by element in the order of the structure's list, and are given only where an element's atoms differ by 0.05 e or more.", "A Bader charge is not an oxidation state: in a salt it's usually smaller, and in an alloy it also counts how the atoms share the space.", "Our own script averages the atoms' charges, and gives any maximum of the density on a bond between two like atoms of a non-metal or metalloid to those atoms.", "The values leave out spin–orbit coupling.", "The remaining notes are on the crystal's structure and ground state.", "In a wide-gap oxide of Ti, V, Nb, Ta, Mo or W, the gap in r²SCAN is typically 0 to 15% below the measured edge of absorption, by our tests."], "values": {"mean_charges_e": {"Y": 2.24, "W": 3.17, "O": -1.38}, "charges_of_unlike_sites_e": {"O1": -1.45, "O2": -1.32}, "mean_basin_volumes_Å3": {"Y": 12.4, "W": 8.8, "O": 14.4}}, "structure": {"cell": {"a": 9.762, "c": 9.323}, "sites": [["Y", "18f", 0.0419, 0.2546, 0.6439], ["W", "3a", 0, 0, 0], ["O", "18f", 0.0318, 0.2234, 0.4002], ["O", "18f", 0.0377, 0.1825, 0.8878]], "relaxed_in": "r²SCAN", "starting_structure": "a measured one from the Crystallography Open Database"}, "ground_state": {"method": "r²SCAN", "program": "our DFT code", "energy_above_hull_meV_per_atom": 0, "magnetic_order": "none"}, "run_times": {"this_property": ["Our DFT code, r²SCAN single point with Bader charges (19 atoms, 160 k-points): 26 s on 4 vCPUs (Intel Xeon)."]}}